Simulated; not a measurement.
{"material": "amorphous Al₈₃Nb₁₇ oxide", "family": "optical oxide films and glasses", "design": {"base": "Al", "second": "Nb", "second_percent": 17, "third": null, "third_percent": 0, "fourth": null, "fourth_percent": 0}, "nominal_atomic_percent": {"Al": 31.09, "Nb": 6.37, "O": 62.55}, "method": "One cell of this glass, which learned potentials quenched from the melt and DFT then relaxed. One cell's values scatter about the glass's. Springs kept the hot anions from pairing. So fast a quench leaves more disorder than a real glass has, and the composition may really crystallise or unmix. VASP then calculated the cells in r²SCAN+rVV10 at one k-point, without spin. A cell counts as relaxed if no force is over 0.15 eV/Å. A learned potential proposes how the ions follow a strain or a field, and directions in which it slides are pinned. That can leave one cell's modulus a fifth too high. The moduli are Voigt's averages, an upper bound. Neighbours are counted within 1.32 times the cation's usual distance to its three nearest anions, and their means are over the cations. The mean bond length averages each kind of bond's median. The formation energy is from the elements' crystals and molecules, whose runs had their own cutoff and k-meshes, with no correction. The electrons' responses are plain r²SCAN's. The spectrum is of independent electrons on a finer mesh, with the empty bands raised by HSE06's shift. Tauc's line is fitted where α is 30,000 to 200,000 per cm, and no gap is given where it ends well below the cells' lowest transitions. The index is at 633 nm, from ε∞ in a finite field, with that spectrum's dispersion.", "check_against_measurements": {"summary": "Against measurements on dense films and bulk glasses of oxides and oxynitrides, this method's mean error, and its root-mean-square error in a change, were: density 1% low and 5% (45 cases); Young's modulus 18% low and 21% (29 cases); index 1% high and 3% (34 cases); dielectric constant κ 3% low and 37% (76 cases); Tauc gap 13% low and 23% (31 cases, and 1 with no value). Over amorphous materials of all sorts, they were 1% high and 2% for 50 bond lengths, and 1% high and 13% for 53 coordination numbers. No formation energy or thermal conductivity was compared.", "properties": {"density": {"bar": "met", "least_change_taken_as_resolved": "12%"}, "Young's modulus": {"bar": "missed, with an error in a change of 21% (23% among films), against a bar of 11% and 64% for predicting no change", "least_change_taken_as_resolved": "26%"}, "refractive index": {"bar": "missed, with an error in a change of 4.1% among films, against a bar of 3.5% and 19% for predicting no change", "least_change_taken_as_resolved": "7%"}, "dielectric constant κ": {"bar": "missed, with an error in a change of 37% (45% among films), against a bar of 15% and 90% for predicting no change", "least_change_taken_as_resolved": "57%"}, "Tauc gap": {"bar": "missed, with an error in a change of 23%, against a bar of 9% and 39% for predicting no change", "least_change_taken_as_resolved": "26%"}, "mean bond length": {"bar": "missed, with an error in a change of 2.7% among films, against a bar of 2% and 22% for predicting no change", "least_change_taken_as_resolved": "4%"}, "mean coordination number": {"bar": "missed, with an error in a change of 13% (15% among films), against a bar of 10% and 69% for predicting no change", "least_change_taken_as_resolved": "17%"}}}, "atoms_in_the_cell": {"Al": 31, "Nb": 7, "O": 64}, "density_g_per_cm3": 3.496, "youngs_modulus_gpa": 128.973, "mean_coordination": 4.684, "mean_bond_length_angstrom": 1.834, "formation_energy_ev_per_atom": -3.128, "bulk_modulus_gpa": 97.21, "shear_modulus_gpa": 50.424, "failures": [], "structure_from_the_learned_potential": {"cubic_cell_side_angstrom": 10.617, "positions_angstrom": {"Al": [[1.893, 3.389, 8.395], [8.844, 8.83, 2.137], [1.144, 6.445, 8.673], [4.884, 4.709, 8.821], [0.312, 4.449, 0.087], [1.795, 1.902, 1.666], [9.748, 4.92, 7.9], [0.66, 0.81, 6.875], [7.148, 3.824, 6.696], [1.97, 6.858, 0.986], [1.65, 2.665, 5.17], [1.605, 8.514, 6.39], [7.715, 7.297, 6.677], [8.477, 5.579, 4.701], [5.019, 1.459, 5.548], [4.985, 5.897, 1.128], [4.09, 4.478, 6.298], [0.027, 10.37, 4.417], [5.722, 1.586, 8.111], [8.693, 1.962, 8.589], [1.495, 5.659, 5.734], [9.189, 7.821, 9.622], [3.542, 0.018, 8.484], [4.118, 8.894, 0.571], [0.466, 7.29, 3.535], [6.254, 7.49, 3.731], [3.876, 2.712, 3.444], [4.952, 9.022, 6.138], [3.574, 6.258, 3.7], [7.221, 3.318, 3.645], [1.532, 4.32, 2.891]], "Nb": [[1.105, 9.883, 10.091], [3.287, 9.661, 3.724], [8.233, 6.026, 1.636], [5.795, 7.988, 8.83], [7.973, 1.499, 1.148], [8.018, 0.037, 6.35], [4.463, 2.465, 10.606]], "O": [[6.121, 10.469, 5.854], [3.335, 4.405, 7.923], [8.356, 10.357, 1.508], [5.665, 3.134, 9.007], [9.582, 1.054, 7.381], [5.707, 8.843, 10.467], [9.142, 7.673, 0.773], [1.551, 5.748, 10.266], [3.31, 4.608, 2.974], [4.61, 9.29, 7.947], [4.545, 4.474, 0.126], [5.145, 6.361, 2.897], [2.757, 2.605, 9.771], [0.23, 3.759, 9.09], [1.701, 0.16, 8.31], [1.03, 4.353, 4.67], [7.453, 4.948, 2.991], [4.901, 6.442, 9.092], [1.006, 0.668, 0.706], [5.692, 4.817, 6.995], [4.23, 1.127, 7.181], [6.217, 1.99, 0.907], [9.998, 6.4, 8.959], [3.612, 2.068, 1.676], [4.054, 9.733, 2.049], [7.694, 7.579, 8.683], [9.578, 6.233, 3.496], [1.599, 10.302, 3.448], [1.015, 3.48, 1.365], [1.981, 2.486, 3.367], [4.773, 0.884, 9.568], [6.686, 6.035, 0.628], [6.008, 7.761, 6.848], [5.054, 8.55, 4.386], [0.467, 9.77, 6.082], [8.38, 2.412, 2.682], [0.914, 5.246, 7.319], [7.467, 7.856, 2.56], [6.35, 2.282, 6.476], [10.052, 9.34, 9.426], [3.076, 9.652, 9.999], [8.977, 2.019, 10.302], [7.32, 0.841, 8.302], [10.171, 8.863, 3.312], [5.627, 2.696, 3.856], [9.353, 4.921, 0.689], [0.512, 1.35, 5.116], [7.97, 3.904, 5.139], [3.712, 7.142, 0.829], [3.287, 5.832, 5.455], [7.264, 6.814, 4.984], [3.146, 9.155, 5.782], [1.49, 2.466, 6.982], [1.129, 6.013, 2.301], [3.571, 3.081, 5.321], [3.982, 0.802, 4.253], [1.231, 8.392, 0.617], [2.528, 7.686, 3.382], [8.441, 3.631, 7.932], [0.877, 7.217, 5.31], [8.848, 0.223, 4.737], [8.424, 8.931, 6.621], [8.836, 5.852, 6.581], [1.765, 7.857, 7.988]]}}, "structure_relaxed_by_dft": {"cubic_cell_side_angstrom": 10.605, "positions_angstrom": {"Al": [[1.886, 3.388, 8.38], [8.833, 8.826, 2.122], [1.142, 6.439, 8.675], [4.869, 4.707, 8.817], [0.313, 4.407, 0.089], [1.785, 1.857, 1.697], [9.734, 4.91, 7.897], [0.656, 0.814, 6.855], [7.147, 3.823, 6.691], [1.968, 6.833, 0.973], [1.642, 2.666, 5.166], [1.599, 8.51, 6.392], [7.708, 7.288, 6.67], [8.472, 5.573, 4.691], [5.021, 1.476, 5.539], [4.983, 5.892, 1.124], [4.086, 4.484, 6.289], [0.015, 10.367, 4.397], [5.718, 1.581, 8.109], [8.685, 1.959, 8.589], [1.486, 5.655, 5.732], [9.173, 7.81, 9.602], [3.535, 0.026, 8.471], [4.12, 8.887, 0.562], [0.475, 7.287, 3.529], [6.247, 7.486, 3.724], [3.878, 2.707, 3.446], [4.945, 9.018, 6.131], [3.562, 6.26, 3.685], [7.228, 3.309, 3.646], [1.54, 4.302, 2.887]], "Nb": [[1.099, 9.862, 10.058], [3.275, 9.659, 3.71], [8.229, 6.018, 1.64], [5.787, 7.977, 8.814], [7.958, 1.508, 1.158], [8.006, 0.045, 6.343], [4.436, 2.459, 10.599]], "O": [[6.109, 10.46, 5.85], [3.327, 4.404, 7.909], [8.333, 10.349, 1.502], [5.643, 3.13, 9.001], [9.57, 1.062, 7.368], [5.71, 8.835, 10.454], [9.128, 7.665, 0.765], [1.555, 5.709, 10.252], [3.322, 4.6, 2.964], [4.606, 9.285, 7.936], [4.533, 4.466, 0.133], [5.136, 6.366, 2.889], [2.744, 2.605, 9.747], [0.222, 3.737, 9.072], [1.698, 0.159, 8.285], [1.028, 4.353, 4.663], [7.436, 4.944, 3.002], [4.877, 6.436, 9.084], [1.005, 0.648, 0.7], [5.688, 4.809, 6.986], [4.229, 1.13, 7.17], [6.204, 2.005, 0.923], [9.987, 6.383, 8.959], [3.604, 2.044, 1.686], [4.059, 9.718, 2.046], [7.684, 7.553, 8.659], [9.571, 6.232, 3.482], [1.591, 10.325, 3.413], [1.015, 3.447, 1.374], [1.996, 2.492, 3.377], [4.768, 0.884, 9.561], [6.68, 6.012, 0.623], [5.996, 7.748, 6.838], [5.047, 8.549, 4.38], [0.466, 9.764, 6.06], [8.398, 2.411, 2.693], [0.915, 5.245, 7.319], [7.464, 7.846, 2.559], [6.362, 2.272, 6.477], [10.03, 9.326, 9.389], [3.072, 9.644, 9.984], [8.971, 2.025, 10.3], [7.313, 0.829, 8.305], [10.166, 8.856, 3.299], [5.632, 2.679, 3.879], [9.357, 4.911, 0.7], [0.5, 1.358, 5.096], [7.974, 3.9, 5.141], [3.707, 7.136, 0.828], [3.277, 5.829, 5.439], [7.256, 6.807, 4.977], [3.137, 9.144, 5.773], [1.495, 2.463, 6.966], [1.152, 5.998, 2.307], [3.575, 3.083, 5.32], [3.979, 0.799, 4.256], [1.224, 8.355, 0.584], [2.513, 7.696, 3.383], [8.424, 3.632, 7.933], [0.876, 7.214, 5.308], [8.826, 0.225, 4.72], [8.415, 8.925, 6.609], [8.832, 5.847, 6.574], [1.751, 7.865, 8.0]]}}, "run_times": ["melt and quench on the learned potential PET-MAD-S 1.6 (with VASP's single points, to correct its pressure), 6 runs (96 to 102 atoms): 7,277 to 11,031 s each on 4 vCPUs (AMD EPYC).", "r²SCAN+rVV10 relaxation in VASP, 6 runs (96 to 102 atoms): 221 to 695 s each on 16 vCPUs (AMD EPYC, Intel Xeon).", "r²SCAN response to a field in VASP, 4 runs (96 to 102 atoms): 543 to 1,740 s each on 16 vCPUs (AMD EPYC, Intel Xeon).", "r²SCAN+rVV10 force constants in VASP, 4 runs (96 to 102 atoms): 363 to 715 s each on 16 vCPUs (AMD EPYC, Intel Xeon).", "r²SCAN+rVV10 elastic constants in VASP, 6 runs (96 to 102 atoms): 604 to 994 s each on 16 vCPUs (AMD EPYC, Intel Xeon).", "HSE06 levels in VASP, 4 runs (96 to 102 atoms): 122 to 198 s each on 16 vCPUs (AMD EPYC, Intel Xeon).", "r²SCAN optical spectrum in VASP, 4 runs (96 to 102 atoms): 455 to 905 s each on 16 vCPUs (AMD EPYC)."]}